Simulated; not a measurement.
{"formula": "Mg4(CN2)N2", "space_group": "Pnma", "property": "relaxed structure and formation energy", "method": {"name": "r²SCAN", "program": "dft", "known_error": "On compounds other than oxides and halides in our tests, it missed measured formation enthalpies by 0.06 eV per atom and volumes by 1.6% on average. Its competing phases and elements may have used any of our builds. Put on one zero, their energies agreed within 0.13 meV per atom in nine of ten, but about one magnetic run in fifty ended in another state."}, "notes": ["A learned potential took the relaxation's first steps, and DFT finished it. No distortion of lower symmetry was looked for, except any that an order of spins or orbitals brings, so the crystal may be unstable against one.", "The hull is built from a list of measured and predicted phases of these elements, in the same method. Most of those were relaxed by a learned potential and then loosely by DFT, which in a few left the potential's cell as it was.", "A label such as Mg1 counts that element's sites, in the structure's order.", "The formation energy is relative to hcp Mg, graphite and N₂ molecules.", "Our list of phases has no other structure of this formula, so none was compared.", "The relaxed crystal is itself among the listed phases, one from the Materials Project.", "The gap in r²SCAN is typically 20 to 30% too narrow, by our tests."], "structure": {"cell": {"a": 10.144, "b": 3.172, "c": 12.455}, "sites": [["Mg", "4c", 0.1062, 0.25, 0.0495], ["Mg", "4c", 0.1451, 0.25, 0.6376], ["Mg", "4c", 0.3641, 0.25, 0.3405], ["Mg", "4c", 0.3834, 0.25, 0.7377], ["C", "4c", 0.1186, 0.25, 0.4255], ["N", "4c", 0.0181, 0.25, 0.3697], ["N", "4c", 0.0193, 0.25, 0.8871], ["N", "4c", 0.2216, 0.25, 0.4768], ["N", "4c", 0.2438, 0.25, 0.2022]], "relaxed_in": "r²SCAN", "before_relaxation": {"source": "a calculated one from the Alexandria database", "space_group": "Pnma", "cell": {"a": 10.229, "b": 3.202, "c": 12.594}, "sites": [["Mg", "4c", 0.1063, 0.25, 0.0491], ["Mg", "4c", 0.1448, 0.25, 0.6372], ["Mg", "4c", 0.3643, 0.25, 0.3401], ["Mg", "4c", 0.3834, 0.25, 0.737], ["C", "4c", 0.1185, 0.25, 0.4249], ["N", "4c", 0.0182, 0.25, 0.369], ["N", "4c", 0.0194, 0.25, 0.8877], ["N", "4c", 0.221, 0.25, 0.4766], ["N", "4c", 0.2441, 0.25, 0.2019]]}}, "values": {"formation_energy_eV_per_atom": -0.77, "energy_above_hull_meV_per_atom": 77, "cohesive_energy_eV_per_atom": 4.51, "band_gap_eV": 2.54, "gap_is_direct": true, "least_direct_gap_eV": 2.54, "density_g_per_cm3": 2.74, "volume_Å3_per_atom": 11.13, "magnetic_order": "none", "dimensions_of_bonding": 3, "is_polar": false, "nearest_neighbours_Å": {"C–N": 1.22, "Mg–N": 2.06}, "neighbours": {"Mg1": "6 N at 2.18 to 2.53 Å [MgN₆ octahedron, uneven bonds, angles 78 to 96°]", "Mg2": "5 N (2 at 2.11, 1 at 2.15 and 2 at 2.29 Å) [MgN₅ square pyramid]", "Mg3": "4 N (2 at 2.06, 1 at 2.11 and 1 at 2.23 Å) [MgN₄, with angles of 99, 101, 104 and 124°]", "Mg4": "5 N (1 at 2.08, 2 at 2.09 and 2 at 2.49 Å) [MgN₅ square pyramid]", "C": "2 N at 1.22 and 1.23 Å (177° apart)", "N1": "1 C at 1.23 Å and 4 Mg (2 at 2.29 and 2 at 2.49 Å)", "N2 and N4": "6 Mg at 2.06 to 2.36 Å", "N3": "1 C at 1.22 Å and 4 Mg (1 at 2.15, 1 at 2.23 and 2 at 2.53 Å)"}, "shortest_distances_of_other_pairs_Å": {"Mg–Mg": 2.72}, "lowest_mixture_of_other_formulas": [{"formula": "Mg3N2", "space_group": "Ia-3", "share_of_atoms": 0.556, "formation_energy_eV_per_atom": -0.922, "structure_is_from": "the Materials Project"}, {"formula": "MgCN2", "space_group": "R-3m", "share_of_atoms": 0.444, "formation_energy_eV_per_atom": -0.754, "structure_is_from": "the Materials Project"}], "energy_above_that_mixture_meV_per_atom": 77}, "notes_on_the_results": {"notes": ["Through its 4 to 6 N, each Mg shares edges with 3 to 11 Mg, and corners with 4 to 12 Mg (Mg–N–Mg 90 to 179°). That count leaves out C.", "No moments survive from a start with parallel spins.", "The band gap is direct, at Γ."]}, "run_times": {"relaxation_and_ground_state": ["The learned potential PET-MAD, first guess at the structure, which DFT may not use (36 atoms): 12 s on 4 vCPUs (AMD EPYC).", "r²SCAN single point (36 atoms, 24 k-points, spin-polarised): 19 s on 4 vCPUs (Intel Xeon 6975P-C).", "r²SCAN single point (36 atoms, 108 k-points): 7 s on 16 vCPUs (AMD EPYC).", "r²SCAN relaxation (36 atoms, 24 k-points, 6 steps): 8 s on 16 vCPUs (AMD EPYC).", "r²SCAN single point with band energies (36 atoms, 24 k-points, bands at 63 k-points): 3 s on one H100 GPU.", "r²SCAN single point with band energies (36 atoms, 24 k-points, bands at 4 k-points): 20 s on 4 vCPUs (AMD EPYC).", "Together these used 7.4 vCPU-minutes and 3 s of an H100."]}}